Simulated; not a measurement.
{"formula": "Ba3Ga4Si2", "space_group": "C2/m", "property": "surface energy and work function", "of": {"face": "(1 0 0)", "terminations": ["Ba, with Ga at 0.68 Å and Si at 1.42 Å beneath it as cut", "Ga, with Si at 0.74 Å beneath it as cut"]}, "method": {"name": "r²SCAN on a slab", "program": "dft", "known_error": "In our r²SCAN tests, work functions were 0.2 eV too low on average and up to 0.7 (37 faces of 16 crystals), and five elements' mean surface energies within 21% of measurement; compounds' are untested."}, "notes": ["The surface stress is rough: in our test on one face of a metal, it went from 0.8 to 1.9 N/m with the mesh and the thickness.", "The cut breaks 20.5 Ba–Ga (3.54 to 3.61 Å), 10.3 Ba–Si (3.57 to 3.62 Å), 5.1 Ba–Ba (4.33 Å) and 2.6 Ga–Ga (2.48 Å) bonds per nm², for the two new faces together.", "The slab's two sides differ, so its energy and stress are their means, and any pair of numbers is in the order of the terminations.", "The slab is bare and stoichiometric. A learned potential (PET-OMat) chose its cut and starting positions, from which r²SCAN relaxed it, with its middle held. A reconstruction may have been missed, and no other thickness was tried."], "values": {"mean_surface_energy_J_per_m2": 0.89, "work_function_eV": [2.09, 3.82], "mean_tensile_surface_stress_averaged_over_directions_N_per_m": 0.1, "outer_atoms_move_out_from_slab_middle_A": [{"Ba": -0.16}, {"Ga": -0.35}]}, "structure": {"cell": {"a": 12.694, "b": 4.308, "c": 9.047, "beta": 91.33}, "sites": [["Ba", "2a", 0, 0, 0], ["Ba", "4i", 0.3305, 0, 0.3343], ["Ga", "4i", 0.0534, 0, 0.3869], ["Ga", "4i", 0.2748, 0, 0.9434], ["Si", "4i", 0.388, 0, 0.7232]], "relaxed_in": "r²SCAN", "starting_structure": "a calculated one from the Alexandria database", "slab": {"atoms": 18, "thickness_A": 12.7, "surface_cell": {"a": 4.31, "b": 9.05, "gamma": 90.0}}}, "ground_state": {"method": "r²SCAN", "program": "dft", "energy_above_hull_meV_per_atom": 1, "magnetic_order": "none"}, "notes_on_the_results": {"notes": ["Another cut of this face gives 0.81 J/m²."]}, "run_times": {"this_property": ["The learned potential PET-OMat, first guess at the structure, which DFT may not use (9 atoms): 7 s on 4 vCPUs (AMD EPYC).", "The learned potential PET-OMat, screening and relaxations of candidate slabs, 3 runs (at most 112 atoms): from 44 s (1 face) to 2.8 min (15 faces) on 16 vCPUs, summing to 4.7 min.", "r²SCAN relaxation in a fixed cell, 6 runs (cell with vacuum): from 21 s (18 atoms, 81 k-points, 5 steps) to 2.0 min (27 atoms, 36 k-points, 8 steps) on 16 vCPUs, summing to 7.0 min.", "r²SCAN single point, 10 runs: from 18 s (18 atoms, 169 k-points, cell with vacuum) to 2.0 min (27 atoms, 65 k-points, cell with vacuum) on 16 vCPUs, summing to 6.7 min.", "Together these used 4.9 vCPU-hours.", "These runs were for 6 cuts of its faces together."]}}